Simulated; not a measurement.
{"formula": "C18H18BNO", "space_group": "P-1", "property": "spin–orbit splittings at the band edges", "method": {"name": "r²SCAN with spin–orbit coupling", "program": "dft", "known_error": "In our tests on 11 semiconductors with no atom heavier than tellurium, r²SCAN's split-off energies were typically 5% under the measured ones (in Carrier and Wei, arXiv:cond-mat/0403409), while its gaps are usually too narrow, and its spin splittings have had only one test against measurement (Sakano et al., arXiv:1205.3005)."}, "notes": ["The bands, and so the gap, were made self-consistent with spin–orbit coupling, with no atom moved.", "The crystal has an inversion, which with time reversal keeps every level twofold, so no band's spins are split.", "Coordinates of k are in the reciprocal axes of the conventional cell.", "The remaining notes are on the crystal's structure and ground state.", "In a crystal of molecules, the gap in r²SCAN+rVV10 was typically 35 to 45% narrower than by G₀W₀ in our tests."], "structure": {"cell": {"a": 7.685, "b": 7.619, "c": 12.604, "alpha": 73.72, "beta": 75.58, "gamma": 76.81}, "sites": [["C", "2i", -0.0045, 0.0928, 0.3333], ["C", "2i", 0.0541, 0.0149, 0.8177], ["C", "2i", 0.0925, 0.0132, 0.7045], ["C", "2i", 0.0724, 0.0894, 0.106], ["C", "2i", 0.12, 0.1968, 0.2571], ["C", "2i", 0.1601, 0.1962, 0.1419], ["C", "2i", 0.1735, 0.5141, 0.2113], ["C", "2i", 0.1806, 0.3235, 0.4109], ["C", "2i", 0.2123, 0.527, 0.1007], ["C", "2i", 0.223, 0.3216, 0.287], ["C", "2i", 0.2427, 0.4457, 0.8718], ["C", "2i", 0.2734, 0.4491, 0.7595], ["C", "2i", 0.3953, 0.7703, 0.4466], ["C", "2i", 0.4244, 0.3332, 0.7133], ["C", "2i", 0.4253, 0.2536, 0.2443], ["C", "2i", 0.4616, 0.7843, 0.2161], ["C", "2i", 0.4765, 0.2543, 0.1352], ["C", "2i", 0.498, 0.2212, 0.8958], ["H", "2i", 0.0354, 0.9061, 0.578], ["H", "2i", 0.0364, 0.3749, 0.44], ["H", "2i", 0.1214, 0.099, 0.846], ["H", "2i", 0.1016, 0.0863, 0.0175], ["H", "2i", 0.11, 0.6279, 0.2518], ["H", "2i", 0.1269, 0.5339, 0.9099], ["H", "2i", 0.19, 0.095, 0.6457], ["H", "2i", 0.1787, 0.6589, 0.0418], ["H", "2i", 0.1806, 0.5409, 0.7079], ["H", "2i", 0.2149, 0.185, 0.4637], ["H", "2i", 0.2601, 0.4135, 0.4255], ["H", "2i", 0.27, 0.7359, 0.4375], ["H", "2i", 0.3431, 0.8794, 0.2449], ["H", "2i", 0.4006, 0.7402, 0.5354], ["H", "2i", 0.4, 0.9169, 0.4069], ["H", "2i", 0.3815, 0.7925, 0.8996], ["H", "2i", 0.416, 0.8666, 0.0472], ["H", "2i", 0.4836, 0.7895, 0.6959], ["B", "2i", 0.3079, 0.3301, 0.0698], ["O", "2i", 0.4481, 0.344, 0.6027], ["N", "2i", 0.3536, 0.3336, 0.9403]], "relaxed_in": "r²SCAN+rVV10", "starting_structure": "a measured one from the Crystallography Open Database"}, "values": {"r²SCAN_gap_without_the_coupling_eV": 2.8, "r²SCAN_gap_with_the_coupling_eV": 2.8, "valence_top_at": "zone-boundary point k = (0.5, 0.5, 0.5)", "conduction_bottom_at": "zone-boundary point k = (0.5, 0.5, 0.5)", "valence_spin_splitting_meV": 0, "valence_spin_splitting_coefficient_α_eV_Å": 0, "conduction_spin_splitting_meV": 0, "conduction_spin_splitting_coefficient_α_eV_Å": 0}, "ground_state": {"method": "r²SCAN+rVV10", "program": "dft", "energy_above_hull_meV_per_atom": 253, "magnetic_order": "none"}, "notes_on_the_results": {"notes": ["Without the coupling, neither edge is a threefold level that lies clear of the other bands, so no split-off energy is given.", "The remaining notes are on the crystal's structure and ground state.", "Its volume ends 6% smaller than in the measured structure from which it began. The calculation leaves out thermal and zero-point expansion."]}, "run_times": {"this_property": ["r²SCAN single point, 2 runs (78 atoms): 17 s (75 k-points) and 21 s (18 k-points) on 16 vCPUs.", "r²SCAN single point with band energies, 3 runs (78 atoms, 18 k-points): from 17 s (bands at 73 k-points) to 27 s (bands at 45 k-points) on 16 vCPUs, summing to 63 s.", "r²SCAN+SOC single point with band energies (78 atoms, 18 k-points, with a search for the band edges over many further k-points): 55 s on 16 vCPUs (Intel Xeon).", "Together these used 42 vCPU-minutes."]}}